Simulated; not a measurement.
{"formula": "Zr4SnSbN2", "space_group": "P-6m2", "property": "relaxed structure and formation energy", "method": {"name": "r²SCAN", "program": "dft", "known_error": "On compounds other than oxides and halides in our tests, it missed measured formation enthalpies by 0.06 eV per atom and volumes by 1.6% on average. Its competing phases and elements may have used any of our builds. Put on one zero, their energies agreed within 0.13 meV per atom in nine of ten, but about one magnetic run in fifty ended in another state."}, "notes": ["A learned potential took the relaxation's first steps, and DFT finished it. No distortion of lower symmetry was looked for, except any that an order of spins or orbitals brings, so the crystal may be unstable against one.", "The values with spin–orbit coupling rest on a further run, with no atom moved. All the others leave it out.", "The hull is built from a list of measured and predicted phases of these elements, in the same method. Most of those were relaxed by a learned potential and then loosely by DFT, which in a few left the potential's cell as it was.", "In our tests the cohesive energies of 22 transition metals missed by 0.4 eV per atom on average, and a compound carries its elements' errors in proportion.", "The states at the Fermi level are averaged over about 0.1 eV.", "A label such as Zr1 counts that element's sites, in the structure's order.", "Our list of phases has no other structure of this formula, so none was compared."], "values": {"formation_energy_eV_per_atom": -1.216, "energy_above_hull_meV_per_atom": 114, "cohesive_energy_eV_per_atom": 5.98, "band_gap_eV": 0.0, "states_at_fermi_level_per_eV_per_atom": 0.51, "unenhanced_sommerfeld_coefficient_mJ_per_K2_per_mol_of_atoms": 1.21, "density_g_per_cm3": 7.55, "volume_Å3_per_atom": 17.42, "magnetic_order": "none", "formation_energy_with_spin_orbit_eV_per_atom": -1.217, "band_gap_with_spin_orbit_eV": 0.0, "states_at_fermi_level_with_spin_orbit_per_eV_per_atom": 0.51, "dimensions_of_bonding": 3, "is_polar": false, "nearest_neighbours_Å": {"Zr–N": 2.29, "Zr–Sb": 2.96, "Zr–Sn": 3.07}, "neighbours": {"Zr1": "3 N at 2.30 Å, 3 Sb at 2.96 Å and 9 Zr (3 at 3.09 and 6 at 3.40 Å)", "Zr2": "3 N at 2.29 Å, 3 Sn at 3.07 Å and 9 Zr (3 at 3.09 and 6 at 3.40 Å)", "Sn": "6 Zr at 3.07 Å and 6 Sn at 3.40 Å [anticuboctahedron]", "Sb": "6 Zr at 2.96 Å and 6 Sb at 3.40 Å [distorted anticuboctahedron]", "N": "6 Zr (3 at 2.29 and 3 at 2.30 Å) [NZr₆ octahedron, angles 84 to 96°]"}, "lowest_mixture_of_other_formulas": [{"formula": "ZrN", "space_group": "P6_3/mmc", "share_of_atoms": 0.5, "formation_energy_eV_per_atom": -1.953, "structure_is_from": "our own calculations"}, {"formula": "Zr5Sn3Sb", "space_group": "Cmcm", "share_of_atoms": 0.225, "formation_energy_eV_per_atom": -0.705, "structure_is_from": "our own calculations"}, {"formula": "ZrSb", "space_group": "Cmcm", "share_of_atoms": 0.2, "formation_energy_eV_per_atom": -0.814, "structure_is_from": "the Materials Project"}, {"formula": "ZrSn2", "space_group": "Fddd", "share_of_atoms": 0.075, "formation_energy_eV_per_atom": -0.434, "structure_is_from": "the Materials Project"}], "energy_above_that_mixture_meV_per_atom": 114}, "structure": {"cell": {"a": 3.403, "c": 13.896}, "sites": [["Zr", "2g", 0, 0, 0.3412], ["Zr", "2h", "1/3", "2/3", 0.1695], ["Sn", "1a", 0, 0, 0], ["Sb", "1d", "1/3", "2/3", 0.5], ["N", "2i", "2/3", "1/3", 0.2547]], "relaxed_in": "r²SCAN", "before_relaxation": {"source": "a calculated one from the Open Quantum Materials Database", "space_group": "P-6m2", "cell": {"a": 3.395, "c": 14.036}, "sites": [["Zr", "2g", 0, 0, 0.3408], ["Zr", "2h", "1/3", "2/3", 0.1687], ["Sn", "1a", 0, 0, 0], ["Sb", "1d", "1/3", "2/3", 0.5], ["N", "2i", "2/3", "1/3", 0.2539]]}}, "notes_on_the_results": {"notes": ["Through its 3 N, each Zr shares edges with 3 Zr, and corners with 9 Zr (Zr–N–Zr 95 to 180°). That count leaves out Sn and Sb.", "The formation energy is relative to ω-Zr (lower in r²SCAN than its usual form), grey Sn, rhombohedral Sb and N₂ molecules.", "The ZrN in the mixture lies 16 meV per atom below a measured form, which is in space group Fm-3m (COD 1538058).", "No lower state came from starting with parallel or opposed spins."]}, "run_times": {"relaxation_and_ground_state": ["The learned potential PET-MAD, first guess at the structure, which DFT may not use (8 atoms): 10 s on 4 vCPUs (Intel Xeon).", "r²SCAN single point, 10 runs (8 atoms): from 6 s (363 k-points, light settings) to 12 s (363 k-points, spin-polarised, light settings) on 4 vCPUs (AMD EPYC), summing to 1.7 min.", "r²SCAN single point, 2 runs (16 atoms, 162 k-points, spin-polarised, light settings): 7 to 17 s each on 16 vCPUs.", "r²SCAN relaxation (8 atoms, 363 k-points, 7 steps): 14 s on 4 vCPUs (AMD EPYC).", "r²SCAN relaxation (8 atoms, 900 k-points, 4 steps): 7 s on 16 vCPUs (AMD EPYC).", "r²SCAN single point with band energies (8 atoms, 432 k-points, bands at 144 k-points): 21 s on 4 vCPUs (AMD EPYC).", "r²SCAN single point with density of states (8 atoms, 243 k-points, 1,944-point k-mesh for the density of states): 11 s on 4 vCPUs (AMD EPYC).", "r²SCAN+SOC single point with density of states (8 atoms, 243 k-points, 1,944-point k-mesh for the density of states): 21 s on 16 vCPUs (AMD EPYC).", "Together these used 24 vCPU-minutes."]}}